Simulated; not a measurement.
{"formula": "RbCuCrF6", "space_group": "C2", "property": "band gap", "method": {"name": "HSE06, without phonons or spin–orbit coupling", "program": "dft", "known_error": "In our tests on 44 magnetic insulators of 3d metals, HSE06 missed the measured gap, mostly an edge of absorption, by 0.7 eV on average, and was usually too wide."}, "notes": ["Whether the gap is direct is judged in the zone of the magnetic cell, which is twice as large as the crystal's primitive cell and folds its bands.", "Excitations within a partly filled d shell can absorb light far below this gap.", "The remaining notes are on the crystal's structure and ground state.", "r²SCAN+U can choose the wrong magnetic order, or give one to a crystal that really has none."], "structure": {"cell": {"a": 9.938, "b": 10.535, "c": 6.962, "beta": 132.36}, "sites": [["Rb", "2a", 0, 0, 0], ["Rb", "2b", 0, 0.2676, 0.5], ["Cu", "4c", 0.0001, 0.6655, 0.253], ["Cr", "4c", 0.2495, 0.9193, 0.7481], ["F", "2a", 0, 0.3664, 0], ["F", "2a", 0, 0.7296, 0], ["F", "2b", 0, 0.5942, 0.5], ["F", "2b", 0, 0.9756, 0.5], ["F", "4c", 0.1973, 0.7892, 0.8811], ["F", "4c", 0.2068, 0.5519, 0.391], ["F", "4c", 0.2132, 0.8094, 0.5025], ["F", "4c", 0.2205, 0.5328, 0.0156]], "relaxed_in": "r²SCAN+U (U = 1 eV on Cr)", "starting_structure": "a calculated one from the Materials Project"}, "values": {"band_gap_eV": 4.19, "gap_type": "direct", "least_direct_gap_eV": 4.19, "sizes_of_the_largest_moments_within_atomic_spheres_μB": {"Cr": 2.4, "Cu": 0.83}}, "ground_state": {"method": "r²SCAN+U", "program": "dft", "energy_above_hull_meV_per_atom": 15, "band_gap_eV": 1.1, "magnetic_order": "antiferromagnetic"}, "notes_on_the_results": {"notes": ["The remaining notes are on the crystal's structure and ground state.", "The crystal's relaxation began in space group Imma with 18 atoms in the primitive cell, and didn't keep that symmetry.", "The crystal lies 15 meV per atom above another structure of this formula, one built by analogy with a form of KCuCrF₆, in space group P2_1/c."]}, "run_times": {"this_property": ["HSE06 single point with band energies (36 atoms, 16 k-points, bands at 3 k-points, spin-polarised): 1.9 min on 32 vCPUs (Intel Xeon)."]}}